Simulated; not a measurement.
{"formula": "Rb2U2O7", "space_group": "P2_1/c", "property": "lattice thermal conductivity", "of": {"temperature_K": 300}, "method": {"name": "the phonons' Boltzmann equation with three-phonon, four-phonon and isotope scattering, and wave-like tunnelling between branches, on forces from r²SCAN", "program": "The DFT code, phono3py 4.13 and FourPhonon 1.3, with our own scripts for the force constants", "known_error": "In our tests near 300 K, some in PBEsol, crystals that were too anharmonic for this method or had imaginary modes came out at 0.3 to 4 times the measured value."}, "notes": ["An element's sites are numbered in the order in which the structure lists them.", "Wavevectors q are in the reciprocal axes of the conventional cell.", "The vibrations are calculated without spin–orbit coupling, which can shift them with such heavy atoms.", "The remaining notes are on the crystal's structure and ground state.", "A real form can lie above another if it is made at high pressure or temperature. DFT can also misrank two forms, as r²SCAN puts rutile above anatase, and hcp Co above bcc.", "Where empty 5f levels set the gap, that in r²SCAN can be far narrower than a hybrid functional's, and we haven't tested it against measurement.", "With spin–orbit coupling a gap in r²SCAN is usually too narrow, so it needn't be nearer the real one than the gap without."], "caution": "Some of these results are doubtful; see the notes after them.", "structure": {"cell": {"a": 7.382, "b": 8.045, "c": 6.99, "beta": 108.72}, "sites": [["Rb", "4e", 0.4932, 0.1195, 0.2268], ["U", "4e", 0.0067, 0.6217, 0.7776], ["O", "2a", 0, 0, 0], ["O", "4e", 0.0153, 0.6387, 0.1092], ["O", "4e", 0.2587, 0.1371, 0.8087], ["O", "4e", 0.2729, 0.6193, 0.8665]], "relaxed_in": "r²SCAN", "starting_structure": "a measured one from the Crystallography Open Database"}, "values": {"conductivity_W_per_m_K": null}, "ground_state": {"method": "r²SCAN", "program": "dft", "energy_above_hull_meV_per_atom": 12, "magnetic_order": "none"}, "notes_on_the_results": {"notes": ["The conductivity isn't settled, since at 300 K the calculated widths of its phonons are on average 11.4% of their frequencies, and we trust this perturbation theory only up to 8%. The fitted force constants give no imaginary phonon.", "The solution itself came to 1.02 W/(m K), as a mean over directions. That and the figures below may be far off, and count as no values. In our tests, crystals that were too anharmonic mostly came out at 0.4 to 0.9 times their measured conductivities, but CuI at 4 times. The force constants were fitted to the forces in 70 randomly displaced supercells, with Born charges found by perturbation theory with r²SCAN.", "By direction, the solution came to 0.87 W/(m K) along a, 0.95 along b and 1.28 along c, and its principal values are 0.83, 0.95 and 1.28. The lowest lies 1° from the normal to b and c.", "The heat capacity is 1.93 MJ/(m³ K). In displacements as large as classical thermal motion's, the cubic forces are 15% of the harmonic ones. The strongest bonds set that figure, which says little of a loosely held atom. Over all the modes, most of which carry little heat, the phonons' widths are on average 11.4% of their frequencies. Four-phonon collisions make 29% of the scattering of those that carry the heat.", "Half of the heat is carried by phonons below 98 cm⁻¹, and nine tenths below 799, in a spectrum that reaches 885 and whose widest gap runs from 600 to 725. Half is carried by free paths of over 1.3 nm, in modes that hold 5.0% of the heat capacity. Half is carried by phonons that are faster than 2.0 km/s, and half by those that live longer than 0.82 ps. These medians follow whichever modes still carry the heat, so more scattering can raise them.", "By frequency, in steps of 100 cm⁻¹ from zero, the shares of the heat are 51, 11, 7, 5, 5, 3, 0, 8 and 10%. By branch, counted from the lowest at each wavevector, the first 6 carry 9, 11, 9, 4, 3 and 3%, and the other 60 together 62%.", "These are the 8 modes with the largest shares of the heat on this mesh of 343 wavevectors, each with its number of equivalent wavevectors, its frequency, speed and lifetime, and their joint share: branch 3 at q = (1/7, 0, 0), ×2, 23 cm⁻¹, 3.2 km/s, 16 ps, 3.5%; branch 2 at q = (1/7, 0, 0), ×2, 16 cm⁻¹, 2.4 km/s, 18 ps, 2.1%; branch 2 at q = (1/7, 1/7, 0), ×4, 21 cm⁻¹, 2.4 km/s, 7.5 ps, 1.5%; branch 1 at q = (1/7, 0, −1/7), ×2, 20 cm⁻¹, 2.4 km/s, 12 ps, 1.4%; branch 3 at q = (0, 0, 1/7), ×2, 36 cm⁻¹, 4.5 km/s, 3.2 ps, 1.4%; branch 66 at q = (1/7, 1/7, 0), ×4, 835 cm⁻¹, 12 km/s, 1.3 ps, 1.4%; branch 1 at q = (0, 1/7, 1/7), ×4, 18 cm⁻¹, 2.2 km/s, 7.1 ps, 1.2%; branch 3 at q = (1/7, 0, −1/7), ×2, 35 cm⁻¹, 4.0 km/s, 3.4 ps, 1.1%. The modes nearest Γ also stand for the longer waves that the mesh misses, so their shares, and those of the lowest frequencies, depend on the mesh. The four-phonon rates are sampled at random, so the lifetime and share of a mode that is scattered mostly that way can be far off.", "It would be 35% higher without four-phonon scattering, the same with one isotope of each element, and the same by relaxation times, which treat every collision as resisting the flow. Tunnelling between modes gives 44% of it, or 0.45 W/(m K), which is left out of the shares of the heat above. Our own correction for the longest sound waves, which phono3py's mesh samples poorly, gives 4% of the conductivity. In grains of 100 nm, whose walls scatter every phonon, it is 0.99 W/(m K), or 97% as much. That includes 0.45 W/(m K) of tunnelling, which was calculated again with the walls' scattering added to the modes' widths. Of the heat in those grains, tunnelling aside, half is carried below 105 cm⁻¹ and nine tenths below 799, and the lowest three branches carry 26%. With tunnelling, the conductivity within such a grain is 0.82 W/(m K) along a, 0.94 along b and 1.25 along c. Tunnelling isn't calculated again for the mean values without four-phonon scattering and with one isotope of each element, but is held at 0.45 W/(m K).", "By the fitted force constants, the lowest optical mode at Γ is 25 cm⁻¹, with 49% of its kinetic energy on O (33% on O1), 35% on U and 16% on Rb; and the lowest mode of the waves that double the cell, at q = (0, 1/2, 1/2), is 11 cm⁻¹, with 52% of its kinetic energy on U, 36% on O (24% on O1) and 12% on Rb. Under 40 cm⁻¹ the fit can be off by tens of cm⁻¹, and can hide a weak instability. A mode can be low because its atoms are heavy, so these shares needn't show which atom is held most loosely.", "At 300 K its phonons are strongly damped. Heat then also shifts their frequencies, which is left out, and can change the value by a third or more.", "In its harmonic spectrum, by frozen waves, a mode at Γ or on the zone's boundary is too soft, beside the calculation's noise, to be sure of its frequency or that it's real.", "The remaining notes are on the crystal's structure and ground state.", "The crystal lies 12 meV per atom above another structure of this formula, one built by analogy with a form of Ba₂U₂O₇, in space group Imma."]}, "run_times": {"this_property": ["Drawing of randomly displaced supercells: 2 s on 4 vCPUs (AMD EPYC).", "r²SCAN single point, 74 runs: from 7 s (66 atoms, 4 k-points) to 45 s (110 atoms, 2×2×2 k-mesh) on 16 vCPUs (AMD EPYC), summing to 23 min.", "r²SCAN DFPT permittivity and Born charges with their ground state (22 atoms, 40 k-points, 48-point k-mesh for the field's response in a reduced basis): 4.3 min on 16 vCPUs (AMD EPYC).", "phono3py and FourPhonon, phonon Boltzmann transport with three-phonon scattering and randomly sampled four-phonon processes, after a fit of force constants to given forces (22 atoms, 343 three-phonon q-points): 9.3 min on 16 vCPUs (AMD EPYC).", "Together these used 9.9 vCPU-hours."]}}